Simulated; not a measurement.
{"formula": "KLiTiO3", "space_group": "Cmcm", "property": "electric field gradients and quadrupole couplings", "method": {"name": "r²SCAN", "program": "dft", "known_error": "In our tests on 74 crystals, 83 quadrupole couplings of various elements lay typically 10% from the measured ones, and within 25% four times in five, though small ones can be far off."}, "notes": ["The gradients are for atoms at rest. Vzz is the tensor's principal value of largest size. A coupling is the size of eQVzz/h, for the isotope's tabulated quadrupole moment Q (Stone, IAEA, INDC(NDS)-0833, 2021). A site's number counts its element's sites in the structure's order.", "The remaining notes are on the crystal's structure and ground state.", "In a wide-gap oxide of Ti, V, Nb, Ta, Mo or W, the gap in r²SCAN is typically 0 to 15% below the measured edge of absorption, by our tests."], "values": {"sites": {"K": {"Vzz_1e21_V_per_m2": 3.62, "asymmetry": 0.07, "isotope": "39K", "quadrupole_coupling_size_MHz": 5.28, "highest_NQR_line_MHz": 2.64}, "Li": {"Vzz_1e21_V_per_m2": 0.041, "asymmetry": 0.56, "isotope": "7Li", "quadrupole_coupling_size_MHz": 0.039, "highest_NQR_line_MHz": 0.021}, "Ti": {"Vzz_1e21_V_per_m2": 1.91, "asymmetry": 0.43, "Vzz_axis": "along b (towards a neighbouring O)", "isotope": "49Ti", "quadrupole_coupling_size_MHz": 11.4, "highest_NQR_line_MHz": 2.4}, "O1": {"Vzz_1e21_V_per_m2": 0.37, "asymmetry": 0.45, "isotope": "17O", "quadrupole_coupling_size_MHz": 0.231, "highest_NQR_line_MHz": 0.067}, "O2": {"Vzz_1e21_V_per_m2": -0.47, "asymmetry": 0.78, "isotope": "17O", "quadrupole_coupling_size_MHz": 0.293, "highest_NQR_line_MHz": 0.08}}}, "structure": {"cell": {"a": 5.492, "b": 10.126, "c": 5.398}, "sites": [["K", "4c", 0, 0.2296, 0.25], ["Li", "4c", 0, 0.9298, 0.25], ["Ti", "4c", 0, 0.5576, 0.25], ["O", "4c", 0, 0.7308, 0.25], ["O", "8e", 0.2675, 0, 0]], "relaxed_in": "r²SCAN", "starting_structure": "a calculated one, made by putting other elements into a structure from the Materials Project or the Crystallography Open Database and relaxing it with the learned potential PET-OMat"}, "ground_state": {"method": "r²SCAN", "program": "dft", "energy_above_hull_meV_per_atom": 2, "magnetic_order": "none"}, "run_times": {"this_property": ["r²SCAN single point with electric field gradients (12 atoms, 256 k-points): 13 s on 4 vCPUs (Intel Xeon)."]}}